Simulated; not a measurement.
{"formula": "Fe3(C10H3O6N2)2·6H2O", "space_group": "P-1", "property": "a calculation that gave no result", "of": {"calculation": "magnetocrystalline anisotropy", "settings": {"functional": "r2SCAN", "self-consistent": false}}, "method": {"name": "magnetocrystalline anisotropy, for the crystal as relaxed in r²SCAN+rVV10", "program": "dft"}, "notes": ["The remaining notes are on the crystal's structure and ground state.", "Without a U, the gap in r²SCAN+rVV10 of a compound with moments on an open d shell can be several times too narrow.", "r²SCAN+rVV10 can choose the wrong magnetic order, or give one to a crystal that really has none."], "structure": {"cell": {"a": 6.336, "b": 9.374, "c": 10.092, "alpha": 107.42, "beta": 90.23, "gamma": 102.05}, "sites": [["N", "2i", 0.271, 0.5083, 0.7695], ["N", "2i", 0.3314, 0.6629, 0.7953], ["H", "2i", -0.0056, 0.0128, 0.7289], ["H", "2i", 0.1568, 0.2709, 0.362], ["H", "2i", 0.1905, 0.1186, 0.4743], ["H", "2i", 0.2317, 0.0018, 0.7778], ["H", "2i", 0.2375, 0.8532, 0.0818], ["H", "2i", 0.3371, 0.0626, 0.3531], ["H", "2i", 0.3603, 0.8361, 0.4728], ["H", "2i", 0.3597, 0.7253, 0.8977], ["H", "2i", 0.4024, 1.0112, 0.1063], ["Fe", "1a", 0, 0, 0], ["Fe", "2i", 0.2053, 0.304, 0.8364], ["C", "2i", 0.1905, 0.3559, 0.1353], ["C", "2i", 0.2033, 0.3942, 0.3874], ["C", "2i", 0.2236, 0.4594, 0.2808], ["C", "2i", 0.2316, 0.4203, 0.6378], ["C", "2i", 0.2457, 0.4855, 0.5256], ["C", "2i", 0.2821, 0.6204, 0.3116], ["C", "2i", 0.3036, 0.6964, 0.1994], ["C", "2i", 0.3059, 0.6463, 0.5567], ["C", "2i", 0.3206, 0.7124, 0.4486], ["C", "2i", 0.3552, 0.7392, 0.7003], ["O", "2i", 0.1154, 0.2155, 0.117], ["O", "2i", 0.1122, 0.0544, 0.8076], ["O", "2i", 0.1353, 0.7207, 0.1499], ["O", "2i", 0.1805, 0.2753, 0.622], ["O", "2i", 0.1975, 0.0339, 0.3899], ["O", "2i", 0.2448, 0.4149, 0.0396], ["O", "2i", 0.2848, 0.9387, 0.0414], ["O", "2i", 0.4217, 0.8841, 0.7386], ["O", "2i", 0.4879, 0.7449, 0.1646]], "relaxed_in": "r²SCAN+rVV10", "starting_structure": "a measured one from the Crystallography Open Database"}, "ground_state": {"method": "r²SCAN+rVV10", "program": "dft", "energy_above_hull_meV_per_atom": 166, "magnetic_order": "antiferromagnetic"}, "notes_on_the_results": {"notes": ["The anisotropy is not settled, since the spins' response to spin–orbit coupling comes out unstable. An unstable response may be the method's fault, or the calculated collinear order may be no minimum."]}, "run_times": {"this_calculation": ["r²SCAN single point with force-theorem magnetic anisotropy, stopped by an error, 2 runs (126 atoms, 18 k-points, spin-polarised): 10 to 11 min each on 16 vCPUs (AMD EPYC).", "r²SCAN single point with force-theorem magnetic anisotropy, stopped by an error (126 atoms, 18 k-points, spin-polarised): 11 min on 32 vCPUs (AMD EPYC).", "Together these used 12 vCPU-hours."]}}